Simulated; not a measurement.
{"formula": "BiTaO4", "space_group": "Pnna", "property": "an insulator's band gap by Slater's half-occupation idea, a semilocal stand-in for GW", "method": {"name": "the DFT-1/2 method, starting from the crystal as relaxed in r²SCAN", "program": "VASP 6.6.1; Quantum ESPRESSO 7.5 for the free atoms' tabulated potentials", "run_in": "PBEsol-1/2", "in_general": "Ferreira, Marques and Teles's method (2008) adds to PBEsol the change in an atom's potential on losing half an electron, cut off to give the widest gap. It is self-consistent, without spin–orbit coupling. Against Tran and Blaha's measured gaps (2017), ours average 0.3 eV too wide for 32 semiconductors (at worst 1.0), and too narrow for five wide-gap oxides (0.5), seven wide-gap halides (1.0), and copper(I) oxide and halides (0.9). Quantum ESPRESSO's atomic code gives that change in the potential, and VASP the levels. Our own scripts trim the change, add it to the PAW data, choose the shells and radii, and find the band edges.", "caveats": ["Its base functional and its rule for d shells were kept here partly because the alternatives overshot measured gaps further, and this crystal may have been among those compared."]}, "values": {"band_gap_in_PBEsol-1/2_in_eV": 5.12, "excess_of_the_least_direct_gap_over_the_band_gap_in_PBEsol-1/2_in_eV": 0.06}, "structure": {"cell": {"a": 5.66, "b": 11.8, "c": 4.984}, "sites": [["Bi", "4c", 0.25, 0, 0.2209], ["Ta", "4d", 0.6363, 0.25, 0.25], ["O", "8e", 0.0848, 0.0977, 0.9123], ["O", "8e", 0.1435, 0.6959, 0.0059]], "relaxed_in": "r²SCAN", "starting_structure": "a measured one from the Crystallography Open Database"}, "notes_on_the_results": {"notes": ["Band gap in PBEsol-1/2, by VASP, on the structure that r²SCAN gave: 5.12 eV, indirect, from a point near k = (0, 0, 0.24) to Γ. The least direct gap is 5.18 eV, at Γ. Here k is in the reciprocal axes of the conventional cell.", "In plain PBEsol, the valence top's projection on the atoms' orbitals is 96% O p. Bi 6s came to hold a quarter of it once another shell had been corrected. Half an electron was taken from each of O 2p and Bi 6s.", "The radii were scanned on a coarser k-mesh, where plain PBEsol gives a gap of 3.03 eV. With O 2p's potential cut off at 1.22, 1.42 and 1.67 Å, the gap is 4.88, 5.18 and 4.81 eV, against 2.99 without it, so 1.41 Å was taken, at the peak of a curve through those. With Bi 6s's potential cut off at 0.98, 1.15 and 1.35 Å, the gap is 5.10, 5.18 and 5.05 eV, against 4.96 without it, so 1.13 Å was taken, at the peak of a curve through those.", "With the correction, the projection is 76% O p and 17% Bi s at the valence top, and 67% Ta d and 20% Bi p at the conduction bottom.", "Band gap in r²SCAN itself, by our DFT code in the ground state: 3.54 eV, indirect, from Γ to a point near k = (0.19, 0, 0)."]}, "run_times": {"this_calculation": ["VASP, PBEsol-1/2 ground state and band-edge search, with the coarser runs that choose the correction (24 atoms, 24 k-points): 21 min on 16 vCPUs (Intel Xeon)."]}}